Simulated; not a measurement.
{"formula": "BaCaMgAl", "space_group": "F-43m", "property": "relaxed structure and formation energy", "method": {"name": "r²SCAN", "program": "dft", "known_error": "On alloys and other crystals with few anions or none in our tests, it missed measured formation enthalpies by 0.05 eV per atom and volumes by 1.5% on average. Its competing phases and elements may have used any of our builds. Put on one zero, their energies agreed within 0.13 meV per atom in nine of ten, but about one magnetic run in fifty ended in another state."}, "notes": ["A learned potential took the relaxation's first steps, and DFT finished it. No distortion of lower symmetry was looked for, except any that an order of spins or orbitals brings, so the crystal may be unstable against one.", "The hull is built from a list of measured and predicted phases of these elements, in the same method. Most of those were relaxed by a learned potential and then loosely by DFT, which in a few left the potential's cell as it was.", "The states at the Fermi level are averaged over about 0.1 eV.", "The formation energy is relative to bcc Ba, fcc Ca, hcp Mg and fcc Al.", "Our list of phases has no other structure of this formula, so none was compared."], "structure": {"cell": {"a": 8.085}, "sites": [["Ba", "4a", 0, 0, 0], ["Ca", "4b", 0.5, 0.5, 0.5], ["Mg", "4c", 0.25, 0.25, 0.25], ["Al", "4d", 0.75, 0.75, 0.75]], "relaxed_in": "r²SCAN", "before_relaxation": {"source": "a calculated one from the Alexandria database", "space_group": "F-43m", "cell": {"a": 8.064}, "sites": [["Ba", "4a", 0, 0, 0], ["Ca", "4b", 0.5, 0.5, 0.5], ["Mg", "4c", 0.25, 0.25, 0.25], ["Al", "4d", 0.75, 0.75, 0.75]]}}, "values": {"formation_energy_eV_per_atom": -0.086, "energy_above_hull_meV_per_atom": 102, "cohesive_energy_eV_per_atom": 2.44, "band_gap_eV": 0.0, "states_at_fermi_level_per_eV_per_atom": 0.77, "unenhanced_sommerfeld_coefficient_mJ_per_K2_per_mol_of_atoms": 1.82, "density_g_per_cm3": 2.87, "volume_Å3_per_atom": 33.03, "magnetic_order": "none", "dimensions_of_bonding": 3, "is_polar": false, "nearest_neighbours_Å": {"Ba–Al": 3.5, "Ba–Mg": 3.5, "Ca–Mg": 3.5}, "neighbours": {"Ba": "4 Mg at 3.50 Å, 4 Al at 3.50 Å and 6 Ca at 4.04 Å", "Ca": "4 Mg at 3.50 Å, 4 Al at 3.50 Å and 6 Ba at 4.04 Å", "Mg": "4 Ca at 3.50 Å and 4 Ba at 3.50 Å", "Al": "4 Ba at 3.50 Å and 4 Ca at 3.50 Å"}, "lowest_mixture_of_other_formulas": [{"formula": "CaMg2", "space_group": "P6_3/mmc", "share_of_atoms": 0.375, "formation_energy_eV_per_atom": -0.131, "structure_is_from": "the Materials Project"}, {"formula": "Ba4Al5", "space_group": "P6_3/mmc", "share_of_atoms": 0.366, "formation_energy_eV_per_atom": -0.292, "structure_is_from": "the Materials Project"}, {"formula": "Ca8Al3", "space_group": "P-1", "share_of_atoms": 0.172, "formation_energy_eV_per_atom": -0.185, "structure_is_from": "the Materials Project"}, {"formula": "Ba", "share_of_atoms": 0.087}], "energy_above_that_mixture_meV_per_atom": 102}, "notes_on_the_results": {"notes": ["No lower state came from starting with parallel or opposed spins."]}, "run_times": {"relaxation_and_ground_state": ["The learned potential PET-MAD, first guess at the structure, which DFT may not use (4 atoms): 18 s on 4 vCPUs (AMD EPYC).", "r²SCAN single point, 6 runs: from 4 s (4 atoms, 6×6×6 k-mesh, light settings) to 11 s (8 atoms, 108 k-points, spin-polarised, light settings) on 4 vCPUs (AMD EPYC), summing to 48 s.", "r²SCAN relaxation, 2 runs (4 atoms, 4 steps): 9 s (7×7×7 k-mesh) and 19 s (12×12×12 k-mesh) on 4 vCPUs (AMD EPYC).", "r²SCAN single point with band energies (4 atoms, 7×7×7 k-mesh, bands at 72 k-points): 12 s on 4 vCPUs (AMD EPYC).", "Together these used 7.1 vCPU-minutes."]}}